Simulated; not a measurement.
{"formula": "La2WO6", "space_group": "P2_12_12_1", "property": "point defect", "of": {"defect": "interstitial H"}, "method": {"name": "HSE06 supercell at one k-point, with the atoms held where r²SCAN left them after a search in PBEsol, and corrected for its size", "program": "VASP 6.6.1, with our DFT code for the band gap and the permittivities, and pydefect 0.10.1 for the correction", "known_error": "Hydrogen's levels were 0.09 eV from measured ones on average in eight semiconductors, though in wide gaps it came out deep where a shallow state is also seen."}, "notes": ["Charges from +1 to −1 were calculated, in a supercell of 144 atoms whose images lie 12.8 Å apart. There, at one mean-value k-point, away from Γ, VASP relaxed eleven defect structures with PBEsol, and then, with r²SCAN, the best at each charge that the defect held. A relaxation stops, often at its first step in the second functional, once it is predicted to gain under 4 meV more in the first or 8 meV in the second, and that gain is counted. One that runs out of steps may have up to 50 meV left. The size correction (after Kumagai and Oba) uses a static permittivity of 28 to 48 by axis.", "Only its likeliest places were calculated, so a lower one may have been missed. Only the nearest neighbours are listed, so longer bonds may be left out.", "In such a compound of W, HSE06's gap may be too wide as well as too narrow, and the levels' depths err with it.", "The remaining notes are on the crystal's structure and ground state.", "In a wide-gap oxide of Ti, V, Nb, Ta, Mo or W, the gap in r²SCAN is typically 0 to 15% below the measured edge of absorption, by our tests."], "caution": "The crystal's structure or ground state is in some doubt; see the notes after the results.", "structure": {"cell": {"a": 7.517, "b": 10.39, "c": 12.809}, "sites": [["La", "4a", 0.02, 0.2229, 0.4131], ["La", "4a", 0.0676, 0.0844, 0.9154], ["La", "4a", 0.2367, 0.0476, 0.1739], ["La", "4a", 0.2387, 0.5544, 0.3657], ["W", "4a", 0.0353, 0.3778, 0.1308], ["W", "4a", 0.051, 0.7287, 0.819], ["O", "4a", 0.0011, 0.2928, 0.8162], ["O", "4a", 0.0227, 0.5576, 0.7701], ["O", "4a", 0.0256, 0.2033, 0.081], ["O", "4a", 0.0286, 0.9433, 0.0704], ["O", "4a", 0.0496, 0.5451, 0.2069], ["O", "4a", 0.0986, 0.9474, 0.4814], ["O", "4a", 0.1514, 0.2485, 0.6107], ["O", "4a", 0.1746, 0.6571, 0.9351], ["O", "4a", 0.1747, 0.3042, 0.2485], ["O", "4a", 0.1768, 0.8821, 0.8505], ["O", "4a", 0.1788, 0.8518, 0.2943], ["O", "4a", 0.2509, 0.5897, 0.5556]], "relaxed_in": "r²SCAN", "starting_structure": "a calculated one from the Materials Project"}, "values": {"host_band_gap_eV": 4.75, "stable_charges": [1, -1], "transition_levels": [{"charges": "+1/-1", "above_valence_band_eV": 3.65, "below_conduction_band_eV": 1.1}]}, "ground_state": {"method": "r²SCAN", "program": "our DFT code", "energy_above_hull_meV_per_atom": 7, "magnetic_order": "none"}, "notes_on_the_results": {"notes": ["VASP then ran HSE06 on four of the defect's structures and on the perfect cell, with the atoms held. Those are the states that were stable in r²SCAN or might become so, and the hybrid hasn't tested any other charge. The valence-band top is the perfect cell's highest level, moved by r²SCAN's step from its k-point to the true top, and the gap of 4.7 eV is HSE06's by our DFT code. These values leave out spin–orbit coupling, which narrows the ground state's gap by 0.09 eV.", "As the Fermi level rises through the gap, the defect's charge goes from +1 to −1. (+1/−1) lies 3.65 eV above the valence-band top and 1.10 eV below the conduction-band bottom. It takes more than one electron at once (negative U), and there the charge 0 lies 0.33 eV higher.", "Counting from the valence-band top, the study from r²SCAN's energies, in the same gap, has (+1/−1) at 3.55 eV.", "At a charge of +1, it has 1 O at 1.01 Å. At a charge of −1, it has 1 W at 1.75 Å.", "The remaining notes are on the crystal's structure and ground state.", "The crystal lies 7 meV per atom above another structure of this formula, one from the Materials Project in space group P2_12_12_1 too but with its atoms arranged differently."]}, "run_times": {"this_property": ["Our DFT code, r²SCAN single point (72 atoms, 12 k-points): 78 s on 4 vCPUs (Intel Xeon Platinum 8259CL).", "Our DFT code, HSE06 single point with band energies (72 atoms, 4 k-points, bands at 5 k-points): 13 min on 32 vCPUs (AMD EPYC).", "Our DFT code, r²SCAN single point with band energies (72 atoms, 24 k-points, bands at 4 k-points): 2.6 min on 4 vCPUs (Intel Xeon 6975P-C).", "Our DFT code, r²SCAN DFPT Γ-point phonons, permittivity and Born charges with their ground state (72 atoms, 12 k-points, further k-points of its own for the field's response): 10 min on 16 vCPUs (AMD EPYC).", "pydefect, finite-size charge corrections, 21 runs: 2 to 5 s each on 4 vCPUs, summing to 57 s.", "Its runs, timed or not, include those on the perfect crystal, and the semilocal search for the defect's structures."]}}